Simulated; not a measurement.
{"formula": "MgMoO4", "space_group": "P2/c", "property": "the electronic and static permittivities, Born charges and optical vibrations at Γ", "method": {"name": "the dielectric response, starting from the crystal as relaxed in B3LYP", "program": "our DFT code", "run_in": "B3LYP", "as_run": ["Our DFT code calculated the response to a field and the vibrations at Γ by perturbation theory in B3LYP, for the relaxed crystal. The force constants come from a coarser k-mesh than usual, and are corrected by the change that r²SCAN shows between the two."], "by_quantity": ["birefringence: B3LYP, of the electrons alone, at long wavelengths; in size", "refractive index: B3LYP, of the electrons alone, at long wavelengths"], "in_general": "Perturbation theory gives the electronic permittivity and, except in most magnets, the Born charges. Where it can't take the ground state's functional, another stands in. Harmonic vibrations give the ions' part. Against measurements, r²SCAN's electronic permittivity was typically 5% off (HSE06's 2%), at worst 31% high or 66% low, and the top frequency 3%. Across 120 crystals, r²SCAN's static permittivity was typically 4% off below 20, and 21% above. Our DFT code gives the electrons' response and force constants. A repeat uses VASP. Our own scripts take slopes where runs give only forces or Berry phases, impose symmetry and sum rules, find the modes, and apply Gonze and Lee's formulas.", "caveats": ["This is the dense wolframite form. The usual form is in C2/m, and is calculated apart."]}, "notes": ["Our DFT code calculated the response to a field and the vibrations at Γ by perturbation theory in B3LYP, for the relaxed crystal. The force constants come from a coarser k-mesh than usual, and are corrected by the change that r²SCAN shows between the two."], "values": {"electronic_permittivity": 4.19, "static_permittivity": 15.4, "refractive_index": 2.046, "birefringence": 0.232, "lowest_optical_vibration_at_Γ_in_cm⁻¹": 97, "highest_vibration_at_Γ_without_the_longitudinal_shift_in_cm⁻¹": 909, "highest_vibration_at_Γ_with_the_longitudinal_shift_in_cm⁻¹": 930}, "structure": {"cell": {"a": 4.714, "b": 5.76, "c": 4.913, "beta": 90.13}, "sites": [["Mg", "2e", 0, 0.1794, 0.25], ["Mo", "2f", 0.5, 0.6887, 0.25], ["O", "4g", 0.2453, 0.125, 0.5984], ["O", "4g", 0.2852, 0.3918, 0.0577]], "relaxed_in": "B3LYP", "starting_structure": "a calculated one from the Materials Cloud three-dimensional crystals database, as copied in the data set Massive Atomic Diversity"}, "notes_on_the_results": {"notes": ["Electronic permittivity ε∞, with the ions held: 3.99 along b, and from 3.81 to 4.76 in the plane of a and c, with a mean of 4.19. Well below the gap and above the vibrations, the mean gives a refractive index of 2.046, and the birefringence is 0.232.", "Born charges in e, as means over directions: Mg +2.71 (principal values +2.43, +2.47 and +3.23), Mo +5.64 (principal values +4.40, +5.27 and +7.24), O1 −2.01 (principal values −3.81, −1.23 and −0.98), O2 −2.17 (principal values −3.76, −1.77 and −0.96).", "Static permittivity, with the ions free and the cell held: 11.9 along b, and from 13.3 to 20.8 in the plane of a and c, with a mean of 15.4. Of the 11.2 that the ions add to the mean, 3.10 comes from the vibration at 244 cm⁻¹ (kinetic energy 80% O and 12% Mo), 1.63 from that at 175 cm⁻¹ (71% O and 23% Mg) and 1.22 from that at 575 cm⁻¹ (82% O and 18% Mo). The polar vibrations' mean frequency, weighted by what each adds and taken over inverse squares, is 265 cm⁻¹.", "Optical vibrations at Γ, without the longitudinal shift, run from 97 to 909 cm⁻¹, and number 33. The lowest one's kinetic energy is 75% Mo and 18% O, and the highest one's 92% O. With the field that a long polar wave brings, the highest frequency in any direction is 930 cm⁻¹, and that vibration's kinetic energy is 79% O and 20% Mo."]}, "run_times": {"this_calculation": ["Our DFT code, B3LYP DFPT Γ-point phonons with their ground state (12 atoms, 36 k-points): 5.9 min on 16 vCPUs (AMD EPYC).", "Our DFT code, r²SCAN DFPT Γ-point phonons with their ground state, 2 runs (12 atoms): 6 s (36 k-points) and 11 s (108 k-points) on 16 vCPUs (AMD EPYC).", "Our DFT code, B3LYP single point (12 atoms, 36 k-points): 7 s on 16 vCPUs (AMD EPYC).", "Our DFT code, B3LYP DFPT permittivity and Born charges with their ground state (12 atoms, 36 k-points): 3.7 min on 16 vCPUs (AMD EPYC).", "Together these used 2.7 vCPU-hours."]}}